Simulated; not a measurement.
{"formula": "Y3PdGa3Ge2", "space_group": "P-62m", "property": "electric field gradients and quadrupole couplings", "method": {"name": "r²SCAN", "program": "our DFT code", "known_error": "In our tests on 74 crystals, 83 quadrupole couplings of various elements lay typically 10% from the measured ones, and within 25% four times in five, though small ones can be far off."}, "notes": ["The gradients are for atoms at rest. Vzz is the tensor's principal value of largest size. A coupling is the size of eQVzz/h, for the isotope's tabulated quadrupole moment Q (Stone, IAEA, INDC(NDS)-0833, 2021).", "The gradient at Pd is what is left of large parts that cancel. In our repeats of gradients over 0.3 × 10²¹ V/m² that passed our other checks, our DFT code's and VASP's sizes differed by over a quarter at 3 of 36 sites of Pd and 12 of 55 of Pt."], "caution": "Some of these results are doubtful; see the notes after them.", "structure": {"cell": {"a": 6.988, "c": 4.226}, "sites": [["Y", "3f", 0.4119, 0, 0], ["Pd", "1a", 0, 0, 0], ["Ga", "3g", 0.7656, 0, 0.5], ["Ge", "2d", "1/3", "2/3", 0.5]], "relaxed_in": "r²SCAN", "starting_structure": "a calculated one from the Alexandria database"}, "values": {"sites": {"Y": {"Vzz_1e21_V_per_m2": -1.95, "asymmetry": 0.09}, "Pd": {"Vzz_1e21_V_per_m2": -1.32, "asymmetry": 0.0, "isotope": "105Pd", "quadrupole_coupling_size_MHz": 21.0, "highest_NQR_line_MHz": 6.3}, "Ga": {"Vzz_1e21_V_per_m2": -6.91, "asymmetry": 0.05, "Vzz_axis": "along c", "isotope": "69Ga", "quadrupole_coupling_size_MHz": 28.6, "highest_NQR_line_MHz": 14.3}, "Ge": {"Vzz_1e21_V_per_m2": -12.4, "asymmetry": 0.0, "isotope": "73Ge", "quadrupole_coupling_size_MHz": 58.6, "highest_NQR_line_MHz": 9.77}}}, "ground_state": {"method": "r²SCAN", "program": "our DFT code", "energy_above_hull_meV_per_atom": 18, "magnetic_order": "none"}, "notes_on_the_results": {"notes": ["By Löwdin's projections, Ga's p orbital along the axis of Vzz holds 0.91 electrons, and the two across it 0.68 each on average. These counts move charge from anions to cations, so they compare only between sites with like neighbours, and to about 0.03 electron. In our tests such counts followed large changes of a gradient, but not always those of about 10%.", "At Y, Pd and Ge, a coarser mesh of k-points may change the gradient by up to a quarter, or by 0.04 × 10²¹ V/m² where it is small."]}, "run_times": {"this_property": ["Our DFT code, r²SCAN single point with electric field gradients (9 atoms, 2,736 k-points): 21 s on 16 vCPUs (AMD EPYC).", "Our DFT code, r²SCAN single point with electric field gradients (9 atoms, 1,215 k-points): 39 s on 4 vCPUs (AMD EPYC).", "Our DFT code, r²SCAN single point (9 atoms, 588 k-points): 32 s on 4 vCPUs (AMD EPYC).", "Together these used 10 vCPU-minutes."]}}